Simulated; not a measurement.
{"formula": "FrMnVF6", "space_group": "Imma", "property": "band gap", "method": {"name": "HSE06, without phonons or spin–orbit coupling, but for the values that name the coupling", "program": "dft", "known_error": "In our tests on 44 magnetic insulators of 3d metals, HSE06 missed the measured gap, mostly an edge of absorption, by 0.7 eV on average, and was usually too wide."}, "notes": ["Excitations within a partly filled d shell can absorb light far below this gap.", "That is with the moments along c, and is only an estimate, since a magnet's band edges may be other states in the two methods.", "Coordinates of k are in the reciprocal axes of the conventional cell.", "The remaining notes are on the crystal's structure and ground state.", "Nearly all the compounds of Fr from which the hull is built are copies of like elements' compounds, so a missing competing phase is likelier than usual.", "r²SCAN+U can choose the wrong magnetic order, or give one to a crystal that really has none."], "values": {"band_gap_eV": 3.36, "gap_type": "indirect", "valence_top_at": "zone-boundary point k = (0.5, 0.5, 0)", "conduction_bottom_at": "zone-boundary point k = (0.5, 0, 0.5)", "least_direct_gap_eV": 3.4, "least_direct_gap_at": "zone-boundary point k = (0.5, 0.5, 0)", "band_gap_with_spin_orbit_eV": 3.36, "sizes_of_the_largest_moments_within_atomic_spheres_μB": {"Mn": 4.22, "V": 1.53}}, "structure": {"cell": {"a": 7.533, "b": 7.581, "c": 10.614}, "sites": [["Fr", "4e", 0, 0.25, 0.6277], ["Mn", "4c", 0.25, 0.25, 0.25], ["V", "4a", 0, 0, 0], ["F", "4e", 0, 0.25, 0.3304], ["F", "4e", 0, 0.25, 0.9418], ["F", "16j", 0.1812, 0.0444, 0.1227]], "relaxed_in": "r²SCAN+U (U = 1.7 eV on Mn and 1 eV on V)", "starting_structure": "a guess, made by putting other elements into another crystal's structure, with its cell estimated from like compounds, by learned potentials and a fit to DFT's volumes"}, "ground_state": {"method": "r²SCAN+U", "program": "dft", "energy_above_hull_meV_per_atom": 0, "band_gap_eV": 1.75, "band_gap_with_spin_orbit_eV": 1.75, "magnetic_order": "antiferromagnetic"}, "notes_on_the_results": {"notes": ["Spin–orbit coupling doesn't change the gap in r²SCAN+U on this structure, and so is taken not to change HSE06's."]}, "run_times": {"this_property": ["HSE06 single point with band energies (18 atoms, 3×3×3 k-mesh, bands at 7 k-points, spin-polarised): 2.0 min on 32 vCPUs (Intel Xeon)."]}}